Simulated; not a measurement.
{"conductor": "Ru (hcp)", "boundary": "(10-12)[1-210] symmetric tilt boundary", "disorientation_deg": 85, "guest": "N", "series": ["The resistance that guests add to the (10-12)[1-210] symmetric tilt boundary of Ru (hcp)", "The resistance that N adds to conductors' grain boundaries"], "method": "Landauer transmission at zero bias between two semi-infinite perfect crystals, from plane-wave PAW DFT in our DFT code, in r²SCAN, PBEsol and LAK (the meta-GGA of Lebeda, Aschebrock and Kümmel), all on one structure. The junction's potential comes from a slab of 63 atoms, with about 15 Å or more of each crystal, k-points that span 38 Å or more, a Gaussian smearing of 0.1 eV and no search for lower electronic states. Each crystal's potential comes from a bulk run of its own. The plane waves fade out smoothly around 510 eV in r²SCAN, 480 eV in PBEsol and 570 eV in LAK. The conductance per area, G, is averaged over the electrons' energies at 300 K, with the atoms at rest, and is summed over 1,036 inequivalent k-points in r²SCAN, which the program refined. With G₁ and G₂ the perfect crystals' ballistic conductances, the specific resistance is 1/G − (1/G₁ + 1/G₂)/2, a formula that takes the arriving electrons' directions to be randomised. 1 fΩ m² is 10⁻¹⁵ Ω m². Those sizes and methods are of the cell with 5.84 guests per nm². The clean boundary has the same cutoffs, in its own repeat.", "structure_found_by": "The clean boundary is flat, ordered and at 0 K. 2,447 trials on interatomic potentials, ranked by the learned potential PET-MAD, proposed its forms. r²SCAN relaxed the best in a periodic bicrystal, whose boundaries are about 13 Å apart, and this is the lowest that ended soundly, or the simplest that ties with it. It was then set between two perfect crystals at r²SCAN's lattice, which were held at the offset of that bicrystal's grains, and r²SCAN relaxed the 19 Å between them again, in a slab with about 7 Å or more of each. At 1.46 guests per nm², a learned potential proposed the guest's sites, r²SCAN relaxed 7 of them, and the lowest sound one was taken. Each denser cell starts from that site in a smaller repeat, with no new search, so it needn't be the lowest form at its coverage, and whether it would form wasn't calculated. Every cell was relaxed as a bicrystal with guests at one of its two boundaries, whose grains could part and slide, and then between perfect crystals as the clean one was. The guests are an ordered array, and not a random one. The dilute guest had no moment over 0.1 μB, so no cell has spin.", "tests": "On 15 ordered grain boundaries in 11 conductors, 25 Å of each crystal in the slab changed the resistance by at most 0.5%. Relaxing a region about 10 Å thicker around each of those boundaries changed its resistance by at most 2%. As a second code, SIESTA with TBtrans repeated 200 of our smaller ordered boundaries in PBEsol, on the same structures and by the same formula. Of those, 95 had a guest, and 183 were drawn at random. It gave no result on 2 more. Our DFT code's whole resistance differed from SIESTA's by a median 1.3%, and by at most 20%. In seven null tests, in which the guest was the host's own atom in a shaken supercell, the resistance came within 1.5% of the clean boundary's, and our margin for a real change is twice that. Without the refined run, what the guests add in the main method moved by a median 0.2% of the clean boundary's resistance, and by at most 3%, in 51 cells of 19 cases. A null test at copper's coherent twin was then 3.6% off, so without that run the margin is 7% at a boundary that reflects under a tenth.", "lab_check": "We found no usable measurement of what a known amount of an impurity adds to a boundary's resistance. On elemental metals' clean boundaries this method missed its lab check, as in earlier studies, since real polycrystals resisted up to several times as much.", "the_dilute_site": {"about": "In r²SCAN, PBEsol and RPBE, on r²SCAN's structures, scaled to each method's lattice, at a fixed length and at 0 K. A negative energy favours the boundary over the guest's lowest site in the bulk. In 20 tests, twice the area moved such an energy by about 0.04 eV on average (3 to 6% of the mean size), and by 0.2 eV at most. The lab check above isn't of these energies.", "sort": "an added atom", "distance_from_the_boundary's_plane_A": 1.03, "segregation_energy_eV": {"r²SCAN": -1.08, "PBEsol": -1.06, "RPBE": -0.97}}, "by_coverage": [{"guests_per_nm2": 1.46, "guests'_spacing_along_their_rows_and_between_those_A": [8.3, 8.2], "doubts": ["Some of these results are doubtful; see the notes after them."], "results": {"r²SCAN": {"specific_resistance_fOhm_m2": 0.507, "conductance_per_fOhm_m2": 0.9249, "perfect_crystal's_ballistic_conductance_per_fOhm_m2": 1.74, "percent_of_channels_reflected": 46.9, "program's_estimate_of_the_k_sum's_error_in_the_conductance_percent": 0.9}, "PBEsol": {"specific_resistance_fOhm_m2": 0.509, "conductance_per_fOhm_m2": 0.9212, "perfect_crystal's_ballistic_conductance_per_fOhm_m2": 1.73, "percent_of_channels_reflected": 46.9, "program's_estimate_of_the_k_sum's_error_in_the_conductance_percent": 0.9}, "LAK": {"specific_resistance_fOhm_m2": 0.51, "conductance_per_fOhm_m2": 0.9239, "perfect_crystal's_ballistic_conductance_per_fOhm_m2": 1.75, "percent_of_channels_reflected": 47.2, "program's_estimate_of_the_k_sum's_error_in_the_conductance_percent": 0.9}}, "clean_boundary's_specific_resistance_fOhm_m2": {"r²SCAN": 0.544, "PBEsol": 0.544, "LAK": 0.55}, "added_resistance_fOhm_m2": {"r²SCAN": -0.037, "PBEsol": -0.035, "LAK": -0.04}, "added_as_percent_of_the_clean": {"r²SCAN": -7, "PBEsol": -7, "LAK": -7}, "agreement": "All 3 methods with a value have it lower the resistance, by 7%.", "in_r²SCAN": {"guest's_neighbours_within_1.25_times_its_shortest_bonds_A": {"Ru": [1.95, 1.95, 1.98, 1.99]}, "widening_over_the_clean_boundary_A": 0.09, "grains'_slide_from_the_start_A": 0.01, "largest_change_in_a_distance_under_3.5_A_from_the_start_A": 0.04, "guest's_Bader_charge_e": -1.03}, "notes_on_the_results": {"doubts": ["In r²SCAN and PBEsol and LAK this cell or the clean one lacks the second, refined self-consistent run, so their difference is less sure.", "In the transmission's longer slab r²SCAN leaves a force of 0.14 eV/Å on a relaxed atom."]}}, {"guests_per_nm2": 2.92, "guests'_spacing_along_their_rows_and_between_those_A": [5.4, 6.3], "doubts": ["Some of these results are doubtful; see the notes after them."], "results": {"r²SCAN": {"specific_resistance_fOhm_m2": 0.526, "conductance_per_fOhm_m2": 0.9078, "perfect_crystal's_ballistic_conductance_per_fOhm_m2": 1.74, "percent_of_channels_reflected": 47.8, "program's_estimate_of_the_k_sum's_error_in_the_conductance_percent": 0.9}, "PBEsol": {"specific_resistance_fOhm_m2": 0.528, "conductance_per_fOhm_m2": 0.9041, "perfect_crystal's_ballistic_conductance_per_fOhm_m2": 1.73, "percent_of_channels_reflected": 47.7, "program's_estimate_of_the_k_sum's_error_in_the_conductance_percent": 0.9}, "LAK": {"specific_resistance_fOhm_m2": 0.528, "conductance_per_fOhm_m2": 0.9078, "perfect_crystal's_ballistic_conductance_per_fOhm_m2": 1.74, "percent_of_channels_reflected": 47.9, "program's_estimate_of_the_k_sum's_error_in_the_conductance_percent": 0.8}}, "clean_boundary's_specific_resistance_fOhm_m2": {"r²SCAN": 0.544, "PBEsol": 0.544, "LAK": 0.55}, "added_resistance_fOhm_m2": {"r²SCAN": -0.018, "PBEsol": -0.016, "LAK": -0.022}, "added_as_percent_of_the_clean": {"r²SCAN": -3, "PBEsol": -3, "LAK": -4}, "agreement": "All 3 methods with a value have it lower the resistance, by 3% to 4%.", "in_r²SCAN": {"guest's_neighbours_within_1.25_times_its_shortest_bonds_A": {"Ru": [1.95, 1.95, 1.97, 1.98]}, "widening_over_the_clean_boundary_A": 0.19, "grains'_slide_from_the_start_A": 0.04, "largest_change_in_a_distance_under_3.5_A_from_the_start_A": 0.48, "guest's_Bader_charge_e": -1.02}, "notes_on_the_results": {"doubts": ["In r²SCAN and PBEsol and LAK this cell or the clean one lacks the second, refined self-consistent run, so their difference is less sure.", "In the transmission's longer slab r²SCAN leaves a force of 0.13 eV/Å on a relaxed atom."]}}, {"guests_per_nm2": 5.84, "guests'_spacing_along_their_rows_and_between_those_A": [2.7, 6.3], "doubts": ["Some of these results are doubtful; see the notes after them."], "results": {"r²SCAN": {"specific_resistance_fOhm_m2": 0.61, "conductance_per_fOhm_m2": 0.8442, "perfect_crystal's_ballistic_conductance_per_fOhm_m2": 1.74, "percent_of_channels_reflected": 51.5, "program's_estimate_of_the_k_sum's_error_in_the_conductance_percent": 0.8}, "PBEsol": {"specific_resistance_fOhm_m2": 0.609, "conductance_per_fOhm_m2": 0.8434, "perfect_crystal's_ballistic_conductance_per_fOhm_m2": 1.73, "percent_of_channels_reflected": 51.3, "program's_estimate_of_the_k_sum's_error_in_the_conductance_percent": 0.8}, "LAK": {"specific_resistance_fOhm_m2": 0.617, "conductance_per_fOhm_m2": 0.841, "perfect_crystal's_ballistic_conductance_per_fOhm_m2": 1.75, "percent_of_channels_reflected": 51.9, "program's_estimate_of_the_k_sum's_error_in_the_conductance_percent": 0.7}}, "clean_boundary's_specific_resistance_fOhm_m2": {"r²SCAN": 0.544, "PBEsol": 0.544, "LAK": 0.55}, "added_resistance_fOhm_m2": {"r²SCAN": 0.066, "PBEsol": 0.064, "LAK": 0.067}, "added_as_percent_of_the_clean": {"r²SCAN": 12, "PBEsol": 12, "LAK": 12}, "agreement": "All 3 methods with a value have it raise the resistance, by 12%.", "in_r²SCAN": {"guest's_neighbours_within_1.25_times_its_shortest_bonds_A": {"Ru": [1.98, 1.98, 1.98, 2.0]}, "widening_over_the_clean_boundary_A": 0.35, "grains'_slide_from_the_start_A": 0.13, "largest_change_in_a_distance_under_3.5_A_from_the_start_A": 0.27, "guest's_Bader_charge_e": -0.99}, "notes_on_the_results": {"doubts": ["In r²SCAN and PBEsol and LAK this cell or the clean one lacks the second, refined self-consistent run, so their difference is less sure.", "In the transmission's longer slab r²SCAN leaves a force of 0.12 eV/Å on a relaxed atom."]}}], "the_boundary": {"about": "In r²SCAN, for the clean boundary in the periodic bicrystal. A bond joins atoms within 3.24 Å. An atom is disturbed if its neighbours lie, as a root mean square, over a tenth of the shortest bond from their places in either grain.", "lattice_constants_A": [2.704, 2.704, 4.262], "energy_J_m2": 0.97, "excess_volume_A3_per_A2": 0.09, "repeat's_area_A2": 17.1, "the_boundary's_plane_is": "a mirror", "disturbed_atoms_per_nm2": 11.7, "net_bonds_missing_per_nm2": 0.0, "shortest_distances_A": {"bicrystal": {"Ru–Ru": 2.53}, "bulk": {"Ru–Ru": 2.64}}}, "structure_at_5.84_guests_per_nm2": {"guest's_place_among_the_atoms_between_counted_from_0": 11, "repeat_in_the_plane_A": [[2.7041, 0.0, 0.0], [0.0, 6.3328, 0.0]], "lower_crystal": {"fills_the_heights_below_A": 3.189, "vectors_A": [[-2.7041, 0.0, 0.0], [0.0, -6.3328, 0.0], [1.352, 1.732, 1.5762]], "atoms_A": [["Ru", 0.0, 4.462, 6.079], ["Ru", 1.352, 3.605, 8.18]]}, "atoms_between_A": [["Ru", 0.0, 4.742, 3.451], ["Ru", 1.352, 2.735, 4.505], ["Ru", 1.352, 0.152, 5.017], ["Ru", 0.0, 4.461, 6.07], ["Ru", 0.0, 1.866, 6.619], ["Ru", 1.352, 6.196, 7.64], ["Ru", 1.352, 3.602, 8.168], ["Ru", 0.0, 1.619, 9.316], ["Ru", 0.0, 5.396, 9.664], ["Ru", 1.352, 3.369, 10.759], ["Ru", 1.352, 0.624, 11.456], ["N", 1.352, 5.028, 11.884], ["Ru", 0.0, 2.543, 12.874], ["Ru", 0.0, 5.192, 13.324], ["Ru", 1.352, 0.894, 14.376], ["Ru", 1.352, 3.486, 14.922], ["Ru", 0.0, 5.474, 15.976], ["Ru", 0.0, 1.731, 16.49], ["Ru", 1.352, 3.745, 17.54], ["Ru", 1.352, 0.009, 18.078], ["Ru", 0.0, 2.006, 19.113], ["Ru", 0.0, 4.597, 19.644], ["Ru", 1.352, 0.289, 20.711], ["Ru", 1.352, 2.871, 21.218], ["Ru", 0.0, 4.879, 22.267]], "upper_crystal": {"fills_the_heights_above_A": 22.535, "vectors_A": [[2.7041, 0.0, 0.0], [0.0, 6.3328, 0.0], [-1.352, -1.732, 1.5762]], "atoms_A": [["Ru", 1.352, 3.743, 17.544], ["Ru", 0.0, 4.6, 19.646]]}}, "run_times": ["r²SCAN relaxation between two leads, in our DFT code, 2 runs (42 to 43 atoms): 48 to 113 s each on 16 vCPUs (AMD EPYC).", "r²SCAN relaxation of a bicrystal and its third vector, in our DFT code, 2 runs (128 to 129 atoms): 16 to 17 s each on one H200.", "r²SCAN relaxation between two leads, in our DFT code, 2 runs (85 to 169 atoms): 14 to 26 s each on one H200.", "r²SCAN transmission in our DFT code (249 atoms): 277 s on one H200.", "PBEsol transmission in our DFT code, 2 runs (125 to 249 atoms): 1,103 to 4,398 s each on 32 vCPUs (AMD EPYC).", "LAK transmission in our DFT code (249 atoms): 269 s on one H200.", "r²SCAN transmission in our DFT code, 2 runs (62 to 63 atoms): 403 to 1,316 s each on 16 vCPUs (AMD EPYC, Intel Xeon).", "PBEsol transmission in our DFT code, 2 runs (62 to 63 atoms): 703 to 1,173 s each on 16 vCPUs (AMD EPYC, Intel Xeon).", "LAK transmission in our DFT code, 2 runs (62 to 63 atoms): 379 to 1,312 s each on 16 vCPUs (AMD EPYC).", "r²SCAN relaxation of a bicrystal and its third vector, in our DFT code, 4 runs (32 to 65 atoms): 25 to 123 s each on 16 vCPUs (AMD EPYC).", "r²SCAN transmission in our DFT code (125 atoms): 973 s on 32 vCPUs (AMD EPYC).", "LAK transmission in our DFT code (125 atoms): 975 s on 32 vCPUs (AMD EPYC)."]}